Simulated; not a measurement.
{"formula": "Ni4Pd4Pt", "space_group": "I4/mmm", "property": "magnetic ground state among collinear orders", "method": {"name": "r²SCAN", "program": "dft", "known_error": "On metals of V to Ni other than oxides and halides in our tests, it told rightly whether a magnet has a net moment or is an antiferromagnet in 82 of 96, made strong magnets' net moments 14% too large on average, and gave moments to 13 of 22 that have no magnetic order. Its competing phases and elements may have used any of our builds. Put on one zero, their energies agreed within 0.13 meV per atom in nine of ten, but about one magnetic run in fifty ended in another state."}, "notes": ["The moments are spins alone, and a site's is that within a sphere whose radius is about 0.4 of its atom's shortest bond.", "The values with spin–orbit coupling rest on a further run, with no atom moved and the spins started along c. All the others leave it out.", "Moments that are too large can reverse the polarisation's sign, as they do in iron.", "In our tests r²SCAN made most magnetic metals' net moments too large, a few by over half. A weak moment can be several times too large, and even a large one may not be real."], "caution": "Some of these results are doubtful; see the notes after them.", "structure": {"cell": {"a": 8.074, "c": 3.653}, "sites": [["Ni", "8h", 0.3333, 0.3333, 0], ["Pd", "8i", 0.3256, 0, 0], ["Pt", "2a", 0, 0, 0]], "relaxed_in": "r²SCAN", "starting_structure": "a calculated one from the Alexandria database"}, "values": {"magnetic_order": "ferromagnetic", "kind_of_order_is_decided_in_this_method": true, "net_moment_μB_per_formula_unit": 5.11, "magnetisation_T": 0.5, "site_moments_μB": {"Ni": 0.98, "Pd": 0.29, "Pt": 0.4}, "spin_polarisation_at_fermi_level_percent": -78, "with_spin_orbit": {"sizes_of_spin_moments_μB": {"Ni": 0.98, "Pd": 0.29, "Pt": 0.38}, "net_spin_moment_μB_per_formula_unit": 5.09}, "without_it_on_the_same_k_points": {"sizes_of_spin_moments_μB": {"Ni": 1.0, "Pd": 0.3, "Pt": 0.4}, "net_spin_moment_μB_per_formula_unit": 5.18}, "list_of_orders": [{"order": "parallel spins", "energy_meV_per_magnetic_atom": 0}, {"order": "spins opposed in 1/4 of the Ni–Ni pairs at 2.64 Å and 1/4 at 2.69 Å (0.2 μB on Pt)", "energy_meV_per_magnetic_atom": 69}, {"order": "spins opposed in all of the Ni–Ni pairs at 2.64 Å and none at 2.69 Å", "energy_meV_per_magnetic_atom": 82}, {"order": "spins opposed in half of the Ni–Ni pairs at 2.64 Å and none at 2.69 Å (no moment on Pt)", "energy_meV_per_magnetic_atom": 85}]}, "ground_state": {"method": "r²SCAN", "program": "dft", "energy_above_hull_meV_per_atom": 51}, "notes_on_the_results": {"notes": ["By their coarse meshes of k-points, the list's energies can be several meV off.", "The polarisation is averaged over about 0.1 eV, and is negative since it favours the minority spin.", "This is the lowest state found from 14 collinear starts. The list's distances and energies, per Ni, are from rougher runs with fewer k-points, on the structure relaxed from parallel spins. With the two compared states relaxed and with the full k-points, the best other state of short period (spins opposed in half of the pairs at 2.64 Å and none at 2.69 Å) lies 75 meV per Ni higher. An order that turns over less often, as with two layers up and two down, or unevenly, as with one spin in four, lies closer to parallel spins, at +69 meV per Ni in the rougher runs, but isn't counted as the best other state. The list leaves out further states, from +87 up."]}}